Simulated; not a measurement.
{"series": "On fluorides and fluorinated surfaces, Al(C₂H₅)₃ hands one C₂H₅ to a metal atom, and leaves with one of the surface's halogen atoms", "what_changes": "the surface", "about": "These values are gathered from the members' own records, and the series may have further members that aren't given here. A pair of members is compared in the methods that have both. The methods disagree on it if two put it in opposite orders, each by more than any stated margin, and it's otherwise too close to tell if one is within that margin. Signs are counted likewise. A percentage is null where the mean size is within the margin. Agreement between methods doesn't show that they're right.", "quantities": [{"quantity": "the barrier from the lowest earlier minimum on the surface to the saddle, in eV", "methods_and_checks": [{"for": ["GaF₃(01-12) at its fivefold site", "HfF₄(100)", "InF₃(01-12)", "LaF₃(0001)", "LiF(100)", "MgF₂(110)", "ScF₃(100) at its fivefold site", "amorphous AlOF", "amorphous Al₂O₃ with 7.2 F per nm²", "amorphous HfF₄", "amorphous HfO₂ with 6.7 F per nm²", "fluorinated bixbyite In₂O₃(111), with 3.4 F per nm²", "fluorinated monoclinic HfO₂(-111), with 18.3 F per nm²", "fluorinated monoclinic ZrO₂(-111), with 18.0 F per nm²", "fluorinated wurtzite ZnO(10-10), with 11.9 F per nm²", "fluorinated α-Al₂O₃(0001), with 10.2 F per nm²", "fluorinated α-Al₂O₃(0001), with 15.3 F per nm²", "fluorinated β-Ga₂O₃(010), with 11.6 F per nm²", "α-AlF₃(01-12) at its fivefold site", "α-AlF₃(01-12) at its sixfold site", "α-AlF₃(01-12) with one added AlF₃ unit", "α-cristobalite SiO₂(101) with 4.9 F per nm²", "β-ZrF₄(-111)", "β-ZrF₄(100)"], "about": "A model of a step in thermal atomic layer etching. Materials and reagents are varied systematically, so this pair needn't be a known or workable etch. A star marks what is bound to the surface. Each gas is the one written molecule, though some would condense or form dimers, as those of Al and Ga do strongly. Plane-wave PAW DFT on slabs in the DFT code, with no zero-point terms. A learned potential proposed the structures, r²SCAN+rVV10 converged them, and any other method is a single point on those. This sort missed our check against the temperatures at which chlorosilanes begin to exchange Cl for F on fluoride powders, which tests only an order. Over 14 cases, the path's highest point over the free reagent in r²SCAN+rVV10 put 16 of 22 like pairs (73%) in the measured order, where the mark was 75% and chance gives 50%. No other reagent or sort of surface was tested. Si(CH₃)₄, which doesn't react, lay above SiCl₄ on 5 of the 5 fluorides that have both values, where the mark was 5 of 6. No single step's measured barrier was found. RPBE has no dispersion term, so can put a state that dispersion binds, as it does a large adsorbed molecule, far too high. The methods' agreement is therefore also counted without it. A search with twice the effort and another seed led DFT to a highest saddle or a product over 0.1 eV lower in 8 of 28 repeated cases (by up to 1.19 eV), and to another sort of outcome in 3. On bare oxides alone, it found a lower one in 4 of 7. "}, {"for": ["amorphous SiO₂ with 4.1 F per nm²"], "about": "A model of a step in thermal atomic layer etching. Materials and reagents are varied systematically, so this pair needn't be a known or workable etch. A star marks what is bound to the surface. Each gas is the one written molecule, though some would condense or form dimers, as those of Al and Ga do strongly. Plane-wave PAW DFT on slabs in the DFT code, with no zero-point terms. A learned potential proposed the structures, r²SCAN+rVV10 converged them, and any other method is a single point on those. This sort missed our check against the temperatures at which chlorosilanes begin to exchange Cl for F on fluoride powders, which tests only an order. Over 14 cases, the path's highest point over the free reagent in r²SCAN+rVV10 put 16 of 22 like pairs (73%) in the measured order, where the mark was 75% and chance gives 50%. No other reagent or sort of surface was tested. Si(CH₃)₄, which doesn't react, lay above SiCl₄ on 5 of the 5 fluorides that have both values, where the mark was 5 of 6. No single step's measured barrier was found. RPBE has no dispersion term, so can put a state that dispersion binds, as it does a large adsorbed molecule, far too high. The methods' agreement is therefore also counted without it. A value “on a cluster” is a hybrid's on the slab, corrected to the named method on a cluster that is cut from it, and so isn't independent of that hybrid's. A search with twice the effort and another seed led DFT to a highest saddle or a product over 0.1 eV lower in 8 of 28 repeated cases (by up to 1.19 eV), and to another sort of outcome in 3. On bare oxides alone, it found a lower one in 4 of 7. "}], "members": [{"member": "GaF₃(01-12) at its fivefold site", "note": "F* + Al(C₂H₅)₃ → C₂H₅* + AlF(C₂H₅)₂. Al goes to a bridging F of the same Ga atom. In r²SCAN+rVV10 this path's own products lie 1.8 eV above the saddle. Its own record lists a doubt.", "r²SCAN+rVV10": 0.38, "HSE06-D3(BJ)": 0.55, "rev-vdW-DF2": 0.51, "RPBE": 0.99, "ωB97M-V": 0.51}, {"member": "HfF₄(100)", "note": "F* + Al(C₂H₅)₃ → C₂H₅* + AlF(C₂H₅)₂. Al goes to a terminal F of the same Hf atom. The Al–F bond is already made at the path's start, and its forming may have a barrier. In r²SCAN+rVV10 this path's own products lie 1.6 eV above the saddle.", "r²SCAN+rVV10": 0.26, "HSE06-D3(BJ)": 0.24, "rev-vdW-DF2": 0.21, "RPBE": 0.13, "ωB97M-V": 0.2}, {"member": "InF₃(01-12)", "note": "F* + Al(C₂H₅)₃ → C₂H₅* + AlF(C₂H₅)₂. Al goes to a bridging F that isn't bonded to that In atom. The path's last stretch only trades one F for another, and may not be needed. In r²SCAN+rVV10 this path's own products lie 1.2 eV above the saddle. Its path's highest saddle is another motion's."}, {"member": "LaF₃(0001)", "note": "F* + Al(C₂H₅)₃ → C₂H₅* + AlF(C₂H₅)₂. Al goes to a bridging F that isn't bonded to that La atom. The Al–F bond is already made at the path's start, and its forming may have a barrier. In r²SCAN+rVV10 this path's own products lie 1.0 eV above the saddle.", "r²SCAN+rVV10": 1.58, "HSE06-D3(BJ)": 1.63, "rev-vdW-DF2": 1.54, "RPBE": 1.73, "ωB97M-V": 1.61}, {"member": "LiF(100)", "note": "F* + Al(C₂H₅)₃ → C₂H₅* + AlF(C₂H₅)₂. Al goes to a bridging F of the same Li atom. The Al–F bond is already made at the path's start, and its forming may have a barrier. In r²SCAN+rVV10 this path's own products lie 0.5 eV above the saddle. Only a part of the step has a saddle."}, {"member": "MgF₂(110)", "note": "F* + Al(C₂H₅)₃ → C₂H₅* + AlF(C₂H₅)₂. Al goes to a bridging F that isn't bonded to that Mg atom. The Al–F bond is already made at the path's start, and its forming may have a barrier. In r²SCAN+rVV10 this path's own products lie 2.3 eV above the saddle.", "r²SCAN+rVV10": 1.33, "HSE06-D3(BJ)": 1.31, "rev-vdW-DF2": 1.24, "RPBE": 1.22, "ωB97M-V": 1.28}, {"member": "ScF₃(100) at its fivefold site", "note": "F* + Al(C₂H₅)₃ → C₂H₅* + AlF(C₂H₅)₂. Al goes to a bridging F of the same Sc atom. The path rises with no saddle."}, {"member": "amorphous AlOF", "note": "No reliable value was found."}, {"member": "amorphous Al₂O₃ with 7.2 F per nm²", "note": "F* + Al(C₂H₅)₃ → C₂H₅* + AlF(C₂H₅)₂. Al goes to a terminal F of the same Al atom. The Al–F bond is already made at the path's start, and its forming may have a barrier. The path starts after a move of one of the surface's F, whose barrier is unknown. In r²SCAN+rVV10 this path's own products lie 0.9 eV above the saddle. No path was converged up to one of its minima, so a higher saddle may lie there. It's on the prepared surface, which can rebuild to a lower form. Its own record lists a doubt.", "r²SCAN+rVV10": 0.59, "HSE06-D3(BJ)": 0.65, "rev-vdW-DF2": 0.65, "RPBE": 0.6, "ωB97M-V": 0.6}, {"member": "amorphous HfF₄", "note": "F* + Al(C₂H₅)₃ → C₂H₅* + AlF(C₂H₅)₂. Al goes to a terminal F of the same Hf atom. The Al–F bond is already made at the path's start, and its forming may have a barrier. In r²SCAN+rVV10 this path's own products lie 1.6 eV above the saddle. Its own record lists a doubt.", "r²SCAN+rVV10": 0.08, "HSE06-D3(BJ)": 0.07, "rev-vdW-DF2": 0.07, "RPBE": 0.0, "ωB97M-V": 0.05}, {"member": "amorphous HfO₂ with 6.7 F per nm²", "note": "F* + Al(C₂H₅)₃ → C₂H₅* + AlF(C₂H₅)₂. Al goes to a terminal F of the same Hf atom. The Al–F bond is already made at the path's start, and its forming may have a barrier. In r²SCAN+rVV10 this path's own products lie 0.9 eV above the saddle. No path was converged up to one of its minima, so a higher saddle may lie there. The whole face can rebuild to a lower form. Its starting surface lies 0.2 eV above its lowest form. Its own record lists a doubt. It counts from the gas bound at another site.", "r²SCAN+rVV10": 1.2, "HSE06-D3(BJ)": 1.48, "rev-vdW-DF2": 1.21, "RPBE": 0.83, "ωB97M-V": 1.28}, {"member": "amorphous SiO₂ with 4.1 F per nm²", "note": "F* + Al(C₂H₅)₃ → C₂H₅* + AlF(C₂H₅)₂. Al goes to a terminal F of the same Si atom. The Al–F bond is already made at the path's start, and its forming may have a barrier. It's on the prepared surface, which can rebuild to a lower form. Its own record lists a doubt.", "r²SCAN+rVV10": 0.88, "CCSD(T) on a cluster": 1.08, "HSE06-D3(BJ)": 0.96, "rev-vdW-DF2": 0.86, "RPBE": 0.84, "ωB97M-V": 0.95}, {"member": "fluorinated bixbyite In₂O₃(111), with 3.4 F per nm²", "note": "F* + Al(C₂H₅)₃ → C₂H₅* + AlF(C₂H₅)₂. Al goes to a bridging F of the same In atom. The Al–F bond is already made at the path's start, and its forming may have a barrier. In r²SCAN+rVV10 this path's own products lie 0.5 eV above the saddle. No path was converged up to one of its minima, so a higher saddle may lie there. In r²SCAN+rVV10 another proposed path, which wasn't followed, has a saddle 0.3 eV lower. Its own record lists a doubt. It counts from the gas bound at another site. ", "r²SCAN+rVV10": 1.62, "HSE06-D3(BJ)": 1.63, "rev-vdW-DF2": 1.38, "RPBE": 1.15}, {"member": "fluorinated monoclinic HfO₂(-111), with 18.3 F per nm²", "note": "No reliable value was found."}, {"member": "fluorinated monoclinic ZrO₂(-111), with 18.0 F per nm²", "note": "No reliable value was found."}, {"member": "fluorinated wurtzite ZnO(10-10), with 11.9 F per nm²", "note": "No reliable value was found."}, {"member": "fluorinated α-Al₂O₃(0001), with 10.2 F per nm²", "note": "No reliable value was found."}, {"member": "fluorinated α-Al₂O₃(0001), with 15.3 F per nm²", "note": "F* + Al(C₂H₅)₃ → C₂H₅* + AlF(C₂H₅)₂. Al goes to a bridging F of the same Al atom. The path also pulls the metal atom from its site. In r²SCAN+rVV10 this path's own products lie 1.2 eV above the saddle. Its path ends far above the lowest product."}, {"member": "fluorinated β-Ga₂O₃(010), with 11.6 F per nm²", "note": "F* + Al(C₂H₅)₃ → C₂H₅* + AlF(C₂H₅)₂. Al goes to a bridging F that isn't bonded to that Ga atom. In r²SCAN+rVV10 this path's own products lie 1.3 eV above the saddle. It's on the prepared surface, which can rebuild to a lower form. Its path's highest saddle is another motion's."}, {"member": "α-AlF₃(01-12) at its fivefold site", "note": "F* + Al(C₂H₅)₃ → C₂H₅* + AlF(C₂H₅)₂. Al goes to a bridging F of the same Al atom. The path's last stretch only trades one F for another, and may not be needed. In r²SCAN+rVV10 this path's own products lie 2.4 eV above the saddle. No path was converged up to one of its minima, so a higher saddle may lie there. Its own record lists a doubt.", "r²SCAN+rVV10": 0.86, "HSE06-D3(BJ)": 0.94, "rev-vdW-DF2": 0.79, "RPBE": 0.96, "ωB97M-V": 0.8}, {"member": "α-AlF₃(01-12) at its sixfold site", "note": "F* + Al(C₂H₅)₃ → C₂H₅* + AlF(C₂H₅)₂. Al goes to a terminal F that isn't bonded to that Al atom. The path starts after a move of one of the surface's F, whose barrier is unknown. In r²SCAN+rVV10 this path's own products lie 1.6 eV above the saddle. No path was converged up to one of its minima, so a higher saddle may lie there. In r²SCAN+rVV10 another proposed path, which wasn't followed, has a saddle 0.9 eV lower. Its path ends far above the lowest product."}, {"member": "α-AlF₃(01-12) with one added AlF₃ unit", "note": "F* + Al(C₂H₅)₃ → C₂H₅* + AlF(C₂H₅)₂. Al goes to a terminal F of the same Al atom. The Al–F bond is already made at the path's start, and its forming may have a barrier. The barrier counts from a state in which one of the gas's ligands is also bonded to another metal atom than the reacting one, and so includes its release from there. In r²SCAN+rVV10 this path's own products lie 0.2 eV above the saddle. No path was converged up to one of its minima, so a higher saddle may lie there. Its own record lists a doubt. It counts from the gas bound at another site.", "r²SCAN+rVV10": 1.77, "HSE06-D3(BJ)": 1.66, "rev-vdW-DF2": 1.55, "RPBE": 0.71, "ωB97M-V": 1.72}, {"member": "α-cristobalite SiO₂(101) with 4.9 F per nm²", "note": "F* + Al(C₂H₅)₃ → C₂H₅* + AlF(C₂H₅)₂. Al goes to a terminal F of the same Si atom. The Al–F bond is already made at the path's start, and its forming may have a barrier.", "r²SCAN+rVV10": 0.73, "HSE06-D3(BJ)": 0.81, "rev-vdW-DF2": 0.77, "RPBE": 1.2, "ωB97M-V": 0.77}, {"member": "β-ZrF₄(-111)", "note": "F* + Al(C₂H₅)₃ → C₂H₅* + AlF(C₂H₅)₂. Al goes to a terminal F of the same Zr atom. The Al–F bond is already made at the path's start, and its forming may have a barrier. In r²SCAN+rVV10 this path's own products lie 0.9 eV above the saddle. Its own record lists a doubt.", "r²SCAN+rVV10": 0.33, "HSE06-D3(BJ)": 0.34, "rev-vdW-DF2": 0.32, "RPBE": 0.45, "ωB97M-V": 0.28}, {"member": "β-ZrF₄(100)", "note": "F* + Al(C₂H₅)₃ → C₂H₅* + AlF(C₂H₅)₂. Al goes to a terminal F of the same Zr atom. The Al–F bond is already made at the path's start, and its forming may have a barrier. In r²SCAN+rVV10 this path's own products lie 1.5 eV above the saddle. Its own record lists a doubt.", "r²SCAN+rVV10": 0.23, "HSE06-D3(BJ)": 0.19, "rev-vdW-DF2": 0.17, "RPBE": 0.08, "ωB97M-V": 0.16}], "agreement": {"margin": 0.03, "all methods but RPBE and CCSD(T) on a cluster": {"on_each_member's_sign": {"agree": 14, "disagree": 0}, "on_each_pair's_order": {"agree": 84, "disagree": 2, "too_close_to_tell": 5}}, "all methods": {"on_each_member's_sign": {"agree": 13, "disagree": 0, "too_close_to_tell": 1}, "on_each_pair's_order": {"agree": 67, "disagree": 20, "too_close_to_tell": 4}}, "HSE06-D3(BJ) against r²SCAN+rVV10": {"on_each_member's_sign": {"agree": 14, "disagree": 0}, "on_each_pair's_order": {"agree": 85, "disagree": 1, "too_close_to_tell": 5}, "mean_difference": 0.0443, "mean_absolute_difference_as_percent_of_the_mean_size": 8.6, "mean_absolute_difference_in_changes_between_members_as_percent_of_their_mean_size": 15.7}, "rev-vdW-DF2 against r²SCAN+rVV10": {"on_each_member's_sign": {"agree": 14, "disagree": 0}, "on_each_pair's_order": {"agree": 85, "disagree": 1, "too_close_to_tell": 5}, "mean_difference": -0.0407, "mean_absolute_difference_as_percent_of_the_mean_size": 8.9, "mean_absolute_difference_in_changes_between_members_as_percent_of_their_mean_size": 16.3}, "ωB97M-V against r²SCAN+rVV10": {"on_each_member's_sign": {"agree": 13, "disagree": 0}, "on_each_pair's_order": {"agree": 74, "disagree": 0, "too_close_to_tell": 4}, "mean_difference": -0.000769, "mean_absolute_difference_as_percent_of_the_mean_size": 7.1, "mean_absolute_difference_in_changes_between_members_as_percent_of_their_mean_size": 11.6}, "RPBE against r²SCAN+rVV10": {"on_each_member's_sign": {"agree": 13, "disagree": 0, "too_close_to_tell": 1}, "on_each_pair's_order": {"agree": 68, "disagree": 18, "too_close_to_tell": 5}, "mean_difference": -0.0679, "mean_absolute_difference_as_percent_of_the_mean_size": 32.7, "mean_absolute_difference_in_changes_between_members_as_percent_of_their_mean_size": 65.6}}}, {"quantity": "the largest rise on the whole way from the reactants to the products, any desorption included, in eV", "methods_and_checks": [{"for": ["GaF₃(01-12) at its fivefold site", "HfF₄(100)", "InF₃(01-12)", "LaF₃(0001)", "LiF(100)", "MgF₂(110)", "ScF₃(100) at its fivefold site", "amorphous AlOF", "amorphous Al₂O₃ with 7.2 F per nm²", "amorphous HfF₄", "amorphous HfO₂ with 6.7 F per nm²", "fluorinated bixbyite In₂O₃(111), with 3.4 F per nm²", "fluorinated monoclinic HfO₂(-111), with 18.3 F per nm²", "fluorinated monoclinic ZrO₂(-111), with 18.0 F per nm²", "fluorinated wurtzite ZnO(10-10), with 11.9 F per nm²", "fluorinated α-Al₂O₃(0001), with 10.2 F per nm²", "fluorinated α-Al₂O₃(0001), with 15.3 F per nm²", "fluorinated β-Ga₂O₃(010), with 11.6 F per nm²", "α-AlF₃(01-12) at its fivefold site", "α-AlF₃(01-12) at its sixfold site", "α-AlF₃(01-12) with one added AlF₃ unit", "α-cristobalite SiO₂(101) with 4.9 F per nm²", "β-ZrF₄(-111)", "β-ZrF₄(100)"], "about": "A model of a step in thermal atomic layer etching. Materials and reagents are varied systematically, so this pair needn't be a known or workable etch. A star marks what is bound to the surface. Each gas is the one written molecule, though some would condense or form dimers, as those of Al and Ga do strongly. Plane-wave PAW DFT on slabs in the DFT code, with no zero-point terms. A learned potential proposed the structures, r²SCAN+rVV10 converged them, and any other method is a single point on those. This sort missed our check against the temperatures at which chlorosilanes begin to exchange Cl for F on fluoride powders, which tests only an order. Over 14 cases, the path's highest point over the free reagent in r²SCAN+rVV10 put 16 of 22 like pairs (73%) in the measured order, where the mark was 75% and chance gives 50%. No other reagent or sort of surface was tested. Si(CH₃)₄, which doesn't react, lay above SiCl₄ on 5 of the 5 fluorides that have both values, where the mark was 5 of 6. No single step's measured barrier was found. RPBE has no dispersion term, so can put a state that dispersion binds, as it does a large adsorbed molecule, far too high. The methods' agreement is therefore also counted without it. A search with twice the effort and another seed led DFT to a highest saddle or a product over 0.1 eV lower in 8 of 28 repeated cases (by up to 1.19 eV), and to another sort of outcome in 3. On bare oxides alone, it found a lower one in 4 of 7. "}, {"for": ["amorphous SiO₂ with 4.1 F per nm²"], "about": "A model of a step in thermal atomic layer etching. Materials and reagents are varied systematically, so this pair needn't be a known or workable etch. A star marks what is bound to the surface. Each gas is the one written molecule, though some would condense or form dimers, as those of Al and Ga do strongly. Plane-wave PAW DFT on slabs in the DFT code, with no zero-point terms. A learned potential proposed the structures, r²SCAN+rVV10 converged them, and any other method is a single point on those. This sort missed our check against the temperatures at which chlorosilanes begin to exchange Cl for F on fluoride powders, which tests only an order. Over 14 cases, the path's highest point over the free reagent in r²SCAN+rVV10 put 16 of 22 like pairs (73%) in the measured order, where the mark was 75% and chance gives 50%. No other reagent or sort of surface was tested. Si(CH₃)₄, which doesn't react, lay above SiCl₄ on 5 of the 5 fluorides that have both values, where the mark was 5 of 6. No single step's measured barrier was found. RPBE has no dispersion term, so can put a state that dispersion binds, as it does a large adsorbed molecule, far too high. The methods' agreement is therefore also counted without it. A value “on a cluster” is a hybrid's on the slab, corrected to the named method on a cluster that is cut from it, and so isn't independent of that hybrid's. A search with twice the effort and another seed led DFT to a highest saddle or a product over 0.1 eV lower in 8 of 28 repeated cases (by up to 1.19 eV), and to another sort of outcome in 3. On bare oxides alone, it found a lower one in 4 of 7. "}], "members": [{"member": "GaF₃(01-12) at its fivefold site", "note": "F* + Al(C₂H₅)₃ → C₂H₅* + AlF(C₂H₅)₂. Al goes to a bridging F of the same Ga atom. In r²SCAN+rVV10 this path's own products lie 1.8 eV above the saddle. In r²SCAN+rVV10 it is the leaving molecule's desorption (with any later settling of the surface), after the exchange, from the most strongly bound state that a separate search found, into which no path was calculated. Along the path alone it's 2.29 eV. It runs up to products 0.2 eV above their lowest form. Its own record lists a doubt.", "r²SCAN+rVV10": 2.83, "HSE06-D3(BJ)": 2.65, "rev-vdW-DF2": 2.39, "RPBE": 1.29}, {"member": "HfF₄(100)", "note": "F* + Al(C₂H₅)₃ → C₂H₅* + AlF(C₂H₅)₂. Al goes to a terminal F of the same Hf atom. The Al–F bond is already made at the path's start, and its forming may have a barrier. In r²SCAN+rVV10 this path's own products lie 1.6 eV above the saddle. It runs up to products 0.2 eV above their lowest form.", "r²SCAN+rVV10": 2.13, "HSE06-D3(BJ)": 1.97, "rev-vdW-DF2": 1.72, "RPBE": 0.5, "ωB97M-V": 2.13}, {"member": "InF₃(01-12)", "note": "F* + Al(C₂H₅)₃ → C₂H₅* + AlF(C₂H₅)₂. Al goes to a bridging F that isn't bonded to that In atom. The path's last stretch only trades one F for another, and may not be needed. In r²SCAN+rVV10 this path's own products lie 1.2 eV above the saddle. Its path's highest saddle is another motion's. In r²SCAN+rVV10 it is the leaving molecule's desorption (with any later settling of the surface), after the exchange, from the most strongly bound state that a separate search found, into which no path was calculated. Along the path alone it's 1.76 eV. It runs up to products 0.2 eV above their lowest form. Its own record lists a doubt.", "r²SCAN+rVV10": 2.74, "HSE06-D3(BJ)": 2.57, "rev-vdW-DF2": 2.31, "RPBE": 1.15, "ωB97M-V": 2.6}, {"member": "LaF₃(0001)", "note": "F* + Al(C₂H₅)₃ → C₂H₅* + AlF(C₂H₅)₂. Al goes to a bridging F that isn't bonded to that La atom. The Al–F bond is already made at the path's start, and its forming may have a barrier. In r²SCAN+rVV10 this path's own products lie 1.0 eV above the saddle.", "r²SCAN+rVV10": 2.54, "HSE06-D3(BJ)": 2.59, "rev-vdW-DF2": 2.2, "RPBE": 1.73, "ωB97M-V": 2.54}, {"member": "LiF(100)", "note": "F* + Al(C₂H₅)₃ → C₂H₅* + AlF(C₂H₅)₂. Al goes to a bridging F of the same Li atom. The Al–F bond is already made at the path's start, and its forming may have a barrier. In r²SCAN+rVV10 this path's own products lie 0.5 eV above the saddle. Only a part of the step has a saddle, so this path may rise further. Its own record lists a doubt.", "r²SCAN+rVV10": 2.83, "HSE06-D3(BJ)": 3.01, "rev-vdW-DF2": 2.59, "RPBE": 2.09, "ωB97M-V": 2.76}, {"member": "MgF₂(110)", "note": "F* + Al(C₂H₅)₃ → C₂H₅* + AlF(C₂H₅)₂. Al goes to a bridging F that isn't bonded to that Mg atom. The Al–F bond is already made at the path's start, and its forming may have a barrier. In r²SCAN+rVV10 this path's own products lie 2.3 eV above the saddle. It runs up to products 0.3 eV above their lowest form.", "r²SCAN+rVV10": 3.59, "HSE06-D3(BJ)": 3.48, "rev-vdW-DF2": 3.1, "RPBE": 1.95, "ωB97M-V": 3.47}, {"member": "ScF₃(100) at its fivefold site", "note": "F* + Al(C₂H₅)₃ → C₂H₅* + AlF(C₂H₅)₂. Al goes to a bridging F of the same Sc atom. Its path ends far above the lowest product."}, {"member": "amorphous AlOF", "note": "No reliable value was found."}, {"member": "amorphous Al₂O₃ with 7.2 F per nm²", "note": "F* + Al(C₂H₅)₃ → C₂H₅* + AlF(C₂H₅)₂. Al goes to a terminal F of the same Al atom. The Al–F bond is already made at the path's start, and its forming may have a barrier. The path starts after a move of one of the surface's F, whose barrier is unknown. In r²SCAN+rVV10 this path's own products lie 0.9 eV above the saddle. No path was converged up to one of its minima, so a higher saddle may lie there. It's on the prepared surface, which can rebuild to a lower form. In r²SCAN+rVV10 it is the leaving molecule's desorption (with any later settling of the surface), after the exchange, from the most strongly bound state that a separate search found, into which no path was calculated. Along the path alone it's 1.51 eV. It runs up to products 0.1 eV above their lowest form. Its own record lists a doubt.", "r²SCAN+rVV10": 1.87, "HSE06-D3(BJ)": 1.86, "rev-vdW-DF2": 1.65, "RPBE": 0.9, "ωB97M-V": 1.82}, {"member": "amorphous HfF₄", "note": "F* + Al(C₂H₅)₃ → C₂H₅* + AlF(C₂H₅)₂. Al goes to a terminal F of the same Hf atom. The Al–F bond is already made at the path's start, and its forming may have a barrier. In r²SCAN+rVV10 this path's own products lie 1.6 eV above the saddle. In r²SCAN+rVV10 it is the leaving molecule's desorption (with any later settling of the surface), after the exchange, from the most strongly bound state that a separate search found, into which no path was calculated. Along the path alone it's 2.03 eV. It runs up to products 0.2 eV above their lowest form. Its own record lists a doubt.", "r²SCAN+rVV10": 2.2, "HSE06-D3(BJ)": 2.07, "rev-vdW-DF2": 1.78, "RPBE": 0.5, "ωB97M-V": 2.16}, {"member": "amorphous HfO₂ with 6.7 F per nm²", "note": "F* + Al(C₂H₅)₃ → C₂H₅* + AlF(C₂H₅)₂. Al goes to a terminal F of the same Hf atom. The Al–F bond is already made at the path's start, and its forming may have a barrier. In r²SCAN+rVV10 this path's own products lie 0.9 eV above the saddle. No path was converged up to one of its minima, so a higher saddle may lie there. The whole face can rebuild to a lower form. Its starting surface lies 0.2 eV above its lowest form. In r²SCAN+rVV10 it is the leaving molecule's desorption (with any later settling of the surface), after the exchange, from the most strongly bound state that was found, into which no path was calculated. Along the path alone it's 2.09 eV. Its own record lists a doubt.", "r²SCAN+rVV10": 2.68, "HSE06-D3(BJ)": 2.74, "RPBE": 1.07, "ωB97M-V": 2.66}, {"member": "amorphous SiO₂ with 4.1 F per nm²", "note": "F* + Al(C₂H₅)₃ → C₂H₅* + AlF(C₂H₅)₂. Al goes to a terminal F of the same Si atom. The Al–F bond is already made at the path's start, and its forming may have a barrier. It's on the prepared surface, which can rebuild to a lower form. In r²SCAN+rVV10 it is the leaving molecule's desorption (with any later settling of the surface), after the exchange, from the most strongly bound state that a separate search found, into which no path was calculated. Along the path alone it's 0.88 eV. Its own record lists a doubt.", "r²SCAN+rVV10": 1.09, "HSE06-D3(BJ)": 1.03, "rev-vdW-DF2": 0.86, "RPBE": 1.49, "ωB97M-V": 1.09}, {"member": "fluorinated bixbyite In₂O₃(111), with 3.4 F per nm²", "note": "F* + Al(C₂H₅)₃ → C₂H₅* + AlF(C₂H₅)₂. Al goes to a bridging F of the same In atom. The Al–F bond is already made at the path's start, and its forming may have a barrier. In r²SCAN+rVV10 this path's own products lie 0.5 eV above the saddle. No path was converged up to one of its minima, so a higher saddle may lie there. In r²SCAN+rVV10 another proposed path, which wasn't followed, has a saddle 0.3 eV lower. Its own record lists a doubt.", "r²SCAN+rVV10": 2.59, "HSE06-D3(BJ)": 2.58, "rev-vdW-DF2": 2.04, "RPBE": 1.15}, {"member": "fluorinated monoclinic HfO₂(-111), with 18.3 F per nm²", "note": "F* + Al(C₂H₅)₃ → C₂H₅* + AlF(C₂H₅)₂. Al goes to a terminal F of the same Hf atom. The Al–F bond is already made at the path's start, and its forming may have a barrier. In r²SCAN+rVV10 this path's own products lie 0.7 eV above the saddle. It's on the prepared surface, which can rebuild to a lower form. In r²SCAN+rVV10 it is the leaving molecule's desorption (with any later settling of the surface), after the exchange, from the most strongly bound state that a separate search found, into which no path was calculated. Along the path alone it's 1.63 eV. Its own record lists a doubt.", "r²SCAN+rVV10": 2.2, "HSE06-D3(BJ)": 2.23, "rev-vdW-DF2": 1.78, "RPBE": 1.51}, {"member": "fluorinated monoclinic ZrO₂(-111), with 18.0 F per nm²", "note": "F* + Al(C₂H₅)₃ → C₂H₅* + AlF(C₂H₅)₂. Al goes to a terminal F of the same Zr atom. The Al–F bond is already made at the path's start, and its forming may have a barrier. In r²SCAN+rVV10 this path's own products lie 0.6 eV above the saddle. It's on the prepared surface, which can rebuild to a lower form. In r²SCAN+rVV10 it is the leaving molecule's desorption (with any later settling of the surface), after the exchange, from the most strongly bound state that a separate search found, into which no path was calculated. Along the path alone it's 1.52 eV. Its own record lists a doubt.", "r²SCAN+rVV10": 2.01, "HSE06-D3(BJ)": 2.12, "rev-vdW-DF2": 1.66, "RPBE": 1.0}, {"member": "fluorinated wurtzite ZnO(10-10), with 11.9 F per nm²", "note": "F* + Al(C₂H₅)₃ → C₂H₅* + AlF(C₂H₅)₂. Al goes to a bridging F of the same Zn atom. The Al–F bond is already made at the path's start, and its forming may have a barrier. In r²SCAN+rVV10 this path's own products lie 0.7 eV above the saddle. DFT also followed a path whose top lies 0.14 eV lower. No path was converged up to one of its minima, so a higher saddle may lie there. It's on the prepared surface, which can rebuild to a lower form. The gap all but closes on the way. Its rise runs up to a product that has a lower form."}, {"member": "fluorinated α-Al₂O₃(0001), with 10.2 F per nm²", "note": "F* + Al(C₂H₅)₃ → C₂H₅* + AlF(C₂H₅)₂. Al goes to a terminal F of the same Al atom. The Al–F bond is already made at the path's start, and its forming may have a barrier. In r²SCAN+rVV10 this path's own products lie 0.9 eV above the saddle. It's on the prepared surface, which can rebuild to a lower form. In r²SCAN+rVV10 it is the leaving molecule's desorption (with any later settling of the surface), after the exchange, from the most strongly bound state that a separate search found, into which no path was calculated. Along the path alone it's 1.27 eV. Its own record lists a doubt.", "r²SCAN+rVV10": 2.13, "HSE06-D3(BJ)": 2.05, "rev-vdW-DF2": 1.78, "RPBE": 0.76, "ωB97M-V": 2.08}, {"member": "fluorinated α-Al₂O₃(0001), with 15.3 F per nm²", "note": "F* + Al(C₂H₅)₃ → C₂H₅* + AlF(C₂H₅)₂. Al goes to a bridging F of the same Al atom. The path also pulls the metal atom from its site. In r²SCAN+rVV10 this path's own products lie 1.2 eV above the saddle. Its path ends far above the lowest product."}, {"member": "fluorinated β-Ga₂O₃(010), with 11.6 F per nm²", "note": "F* + Al(C₂H₅)₃ → C₂H₅* + AlF(C₂H₅)₂. Al goes to a bridging F that isn't bonded to that Ga atom. In r²SCAN+rVV10 this path's own products lie 1.3 eV above the saddle. Its path's highest saddle is another motion's. It's on the prepared surface, which can rebuild to a lower form. In r²SCAN+rVV10 it is the leaving molecule's desorption (with any later settling of the surface), after the exchange, from the most strongly bound state that a separate search found, into which no path was calculated. Along the path alone it's 1.95 eV. Its own record lists a doubt. ", "HSE06-D3(BJ)": 2.13, "rev-vdW-DF2": 1.85, "RPBE": 0.7}, {"member": "α-AlF₃(01-12) at its fivefold site", "note": "F* + Al(C₂H₅)₃ → C₂H₅* + AlF(C₂H₅)₂. Al goes to a bridging F of the same Al atom. The path's last stretch only trades one F for another, and may not be needed. In r²SCAN+rVV10 this path's own products lie 2.4 eV above the saddle. No path was converged up to one of its minima, so a higher saddle may lie there. Its path ends far above the lowest product."}, {"member": "α-AlF₃(01-12) at its sixfold site", "note": "F* + Al(C₂H₅)₃ → C₂H₅* + AlF(C₂H₅)₂. Al goes to a terminal F that isn't bonded to that Al atom. The path starts after a move of one of the surface's F, whose barrier is unknown. In r²SCAN+rVV10 this path's own products lie 1.6 eV above the saddle. No path was converged up to one of its minima, so a higher saddle may lie there. In r²SCAN+rVV10 another proposed path, which wasn't followed, has a saddle 0.9 eV lower. Its path ends far above the lowest product."}, {"member": "α-AlF₃(01-12) with one added AlF₃ unit", "note": "F* + Al(C₂H₅)₃ → C₂H₅* + AlF(C₂H₅)₂. Al goes to a terminal F of the same Al atom. The Al–F bond is already made at the path's start, and its forming may have a barrier. The barrier counts from a state in which one of the gas's ligands is also bonded to another metal atom than the reacting one, and so includes its release from there. In r²SCAN+rVV10 this path's own products lie 0.2 eV above the saddle. No path was converged up to one of its minima, so a higher saddle may lie there. Its own record lists a doubt.", "r²SCAN+rVV10": 2.92, "HSE06-D3(BJ)": 2.78, "rev-vdW-DF2": 2.51, "RPBE": 1.38, "ωB97M-V": 2.85}, {"member": "α-cristobalite SiO₂(101) with 4.9 F per nm²", "note": "F* + Al(C₂H₅)₃ → C₂H₅* + AlF(C₂H₅)₂. Al goes to a terminal F of the same Si atom. The Al–F bond is already made at the path's start, and its forming may have a barrier.", "r²SCAN+rVV10": 0.73, "HSE06-D3(BJ)": 0.81, "rev-vdW-DF2": 0.77, "RPBE": 1.57, "ωB97M-V": 0.77}, {"member": "β-ZrF₄(-111)", "note": "No reliable value was found."}, {"member": "β-ZrF₄(100)", "note": "F* + Al(C₂H₅)₃ → C₂H₅* + AlF(C₂H₅)₂. Al goes to a terminal F of the same Zr atom. The Al–F bond is already made at the path's start, and its forming may have a barrier. In r²SCAN+rVV10 this path's own products lie 1.5 eV above the saddle. It runs up to products 0.2 eV above their lowest form. Its own record lists a doubt.", "r²SCAN+rVV10": 2.08, "HSE06-D3(BJ)": 1.97, "rev-vdW-DF2": 1.75, "RPBE": 0.7, "ωB97M-V": 2.07}]}, {"quantity": "the saddle's energy from the gas, in eV", "methods_and_checks": [{"for": ["GaF₃(01-12) at its fivefold site", "HfF₄(100)", "InF₃(01-12)", "LaF₃(0001)", "LiF(100)", "MgF₂(110)", "ScF₃(100) at its fivefold site", "amorphous AlOF", "amorphous Al₂O₃ with 7.2 F per nm²", "amorphous HfF₄", "amorphous HfO₂ with 6.7 F per nm²", "fluorinated bixbyite In₂O₃(111), with 3.4 F per nm²", "fluorinated monoclinic HfO₂(-111), with 18.3 F per nm²", "fluorinated monoclinic ZrO₂(-111), with 18.0 F per nm²", "fluorinated wurtzite ZnO(10-10), with 11.9 F per nm²", "fluorinated α-Al₂O₃(0001), with 10.2 F per nm²", "fluorinated α-Al₂O₃(0001), with 15.3 F per nm²", "fluorinated β-Ga₂O₃(010), with 11.6 F per nm²", "α-AlF₃(01-12) at its fivefold site", "α-AlF₃(01-12) at its sixfold site", "α-AlF₃(01-12) with one added AlF₃ unit", "α-cristobalite SiO₂(101) with 4.9 F per nm²", "β-ZrF₄(-111)", "β-ZrF₄(100)"], "about": "A model of a step in thermal atomic layer etching. Materials and reagents are varied systematically, so this pair needn't be a known or workable etch. A star marks what is bound to the surface. Each gas is the one written molecule, though some would condense or form dimers, as those of Al and Ga do strongly. Plane-wave PAW DFT on slabs in the DFT code, with no zero-point terms. A learned potential proposed the structures, r²SCAN+rVV10 converged them, and any other method is a single point on those. This sort missed our check against the temperatures at which chlorosilanes begin to exchange Cl for F on fluoride powders, which tests only an order. Over 14 cases, the path's highest point over the free reagent in r²SCAN+rVV10 put 16 of 22 like pairs (73%) in the measured order, where the mark was 75% and chance gives 50%. No other reagent or sort of surface was tested. Si(CH₃)₄, which doesn't react, lay above SiCl₄ on 5 of the 5 fluorides that have both values, where the mark was 5 of 6. No single step's measured barrier was found. RPBE has no dispersion term, so can put a state that dispersion binds, as it does a large adsorbed molecule, far too high. The methods' agreement is therefore also counted without it. A search with twice the effort and another seed led DFT to a highest saddle or a product over 0.1 eV lower in 8 of 28 repeated cases (by up to 1.19 eV), and to another sort of outcome in 3. On bare oxides alone, it found a lower one in 4 of 7. "}, {"for": ["amorphous SiO₂ with 4.1 F per nm²"], "about": "A model of a step in thermal atomic layer etching. Materials and reagents are varied systematically, so this pair needn't be a known or workable etch. A star marks what is bound to the surface. Each gas is the one written molecule, though some would condense or form dimers, as those of Al and Ga do strongly. Plane-wave PAW DFT on slabs in the DFT code, with no zero-point terms. A learned potential proposed the structures, r²SCAN+rVV10 converged them, and any other method is a single point on those. This sort missed our check against the temperatures at which chlorosilanes begin to exchange Cl for F on fluoride powders, which tests only an order. Over 14 cases, the path's highest point over the free reagent in r²SCAN+rVV10 put 16 of 22 like pairs (73%) in the measured order, where the mark was 75% and chance gives 50%. No other reagent or sort of surface was tested. Si(CH₃)₄, which doesn't react, lay above SiCl₄ on 5 of the 5 fluorides that have both values, where the mark was 5 of 6. No single step's measured barrier was found. RPBE has no dispersion term, so can put a state that dispersion binds, as it does a large adsorbed molecule, far too high. The methods' agreement is therefore also counted without it. A value “on a cluster” is a hybrid's on the slab, corrected to the named method on a cluster that is cut from it, and so isn't independent of that hybrid's. A search with twice the effort and another seed led DFT to a highest saddle or a product over 0.1 eV lower in 8 of 28 repeated cases (by up to 1.19 eV), and to another sort of outcome in 3. On bare oxides alone, it found a lower one in 4 of 7. "}], "members": [{"member": "GaF₃(01-12) at its fivefold site", "note": "F* + Al(C₂H₅)₃ → C₂H₅* + AlF(C₂H₅)₂. Al goes to a bridging F of the same Ga atom. In r²SCAN+rVV10 this path's own products lie 1.8 eV above the saddle. Its own record lists a doubt.", "r²SCAN+rVV10": -2.44, "HSE06-D3(BJ)": -2.1, "rev-vdW-DF2": -2.01, "RPBE": -0.16, "ωB97M-V": -2.25}, {"member": "HfF₄(100)", "note": "F* + Al(C₂H₅)₃ → C₂H₅* + AlF(C₂H₅)₂. Al goes to a terminal F of the same Hf atom. The Al–F bond is already made at the path's start, and its forming may have a barrier. In r²SCAN+rVV10 this path's own products lie 1.6 eV above the saddle.", "r²SCAN+rVV10": -1.52, "HSE06-D3(BJ)": -1.4, "rev-vdW-DF2": -1.12, "RPBE": 0.34, "ωB97M-V": -1.55}, {"member": "InF₃(01-12)", "note": "F* + Al(C₂H₅)₃ → C₂H₅* + AlF(C₂H₅)₂. Al goes to a bridging F that isn't bonded to that In atom. The path's last stretch only trades one F for another, and may not be needed. In r²SCAN+rVV10 this path's own products lie 1.2 eV above the saddle. Its path's highest saddle is another motion's."}, {"member": "LaF₃(0001)", "note": "F* + Al(C₂H₅)₃ → C₂H₅* + AlF(C₂H₅)₂. Al goes to a bridging F that isn't bonded to that La atom. The Al–F bond is already made at the path's start, and its forming may have a barrier. In r²SCAN+rVV10 this path's own products lie 1.0 eV above the saddle.", "r²SCAN+rVV10": -0.12, "HSE06-D3(BJ)": -0.15, "rev-vdW-DF2": 0.19, "RPBE": 1.73, "ωB97M-V": -0.1}, {"member": "LiF(100)", "note": "F* + Al(C₂H₅)₃ → C₂H₅* + AlF(C₂H₅)₂. Al goes to a bridging F of the same Li atom. The Al–F bond is already made at the path's start, and its forming may have a barrier. In r²SCAN+rVV10 this path's own products lie 0.5 eV above the saddle. Only a part of the step has a saddle."}, {"member": "MgF₂(110)", "note": "F* + Al(C₂H₅)₃ → C₂H₅* + AlF(C₂H₅)₂. Al goes to a bridging F that isn't bonded to that Mg atom. The Al–F bond is already made at the path's start, and its forming may have a barrier. In r²SCAN+rVV10 this path's own products lie 2.3 eV above the saddle.", "r²SCAN+rVV10": -0.59, "HSE06-D3(BJ)": -0.54, "rev-vdW-DF2": -0.22, "RPBE": 1.35, "ωB97M-V": -0.55}, {"member": "ScF₃(100) at its fivefold site", "note": "F* + Al(C₂H₅)₃ → C₂H₅* + AlF(C₂H₅)₂. Al goes to a bridging F of the same Sc atom. The path rises with no saddle."}, {"member": "amorphous AlOF", "note": "F* + Al(C₂H₅)₃ → C₂H₅* + AlF(C₂H₅)₂. Al goes to a terminal F that isn't bonded to that Al atom. The Al–F bond is already made at the path's start, and its forming may have a barrier. In r²SCAN+rVV10 this path's own products lie 0.2 eV above the saddle. A second try's path, which wasn't taken, has its top 0.4 eV lower in r²SCAN+rVV10, so there may be an easier way. In r²SCAN+rVV10 another proposed path, which the kept run didn't follow, has a saddle 0.7 eV lower. Its starting surface lies 0.2 eV above its lowest form. Its own record lists a doubt. Its saddle is very loose, or another motion's.", "r²SCAN+rVV10": -0.05, "HSE06-D3(BJ)": -0.07, "rev-vdW-DF2": 0.29, "RPBE": 1.85, "ωB97M-V": -0.05}, {"member": "amorphous Al₂O₃ with 7.2 F per nm²", "note": "F* + Al(C₂H₅)₃ → C₂H₅* + AlF(C₂H₅)₂. Al goes to a terminal F of the same Al atom. The Al–F bond is already made at the path's start, and its forming may have a barrier. The path starts after a move of one of the surface's F, whose barrier is unknown. In r²SCAN+rVV10 this path's own products lie 0.9 eV above the saddle. No path was converged up to one of its minima, so a higher saddle may lie there. It's on the prepared surface, which can rebuild to a lower form. Its own record lists a doubt.", "r²SCAN+rVV10": -1.2, "HSE06-D3(BJ)": -1.23, "rev-vdW-DF2": -0.98, "RPBE": 0.06, "ωB97M-V": -1.18}, {"member": "amorphous HfF₄", "note": "F* + Al(C₂H₅)₃ → C₂H₅* + AlF(C₂H₅)₂. Al goes to a terminal F of the same Hf atom. The Al–F bond is already made at the path's start, and its forming may have a barrier. In r²SCAN+rVV10 this path's own products lie 1.6 eV above the saddle. Its own record lists a doubt.", "r²SCAN+rVV10": -1.47, "HSE06-D3(BJ)": -1.45, "rev-vdW-DF2": -1.17, "RPBE": 0.0, "ωB97M-V": -1.44}, {"member": "amorphous HfO₂ with 6.7 F per nm²", "note": "F* + Al(C₂H₅)₃ → C₂H₅* + AlF(C₂H₅)₂. Al goes to a terminal F of the same Hf atom. The Al–F bond is already made at the path's start, and its forming may have a barrier. In r²SCAN+rVV10 this path's own products lie 0.9 eV above the saddle. No path was converged up to one of its minima, so a higher saddle may lie there. The whole face can rebuild to a lower form. Its starting surface lies 0.2 eV above its lowest form. Its own record lists a doubt.", "r²SCAN+rVV10": -0.77, "HSE06-D3(BJ)": -0.65, "rev-vdW-DF2": -0.35, "RPBE": 1.05, "ωB97M-V": -0.74}, {"member": "amorphous SiO₂ with 4.1 F per nm²", "note": "F* + Al(C₂H₅)₃ → C₂H₅* + AlF(C₂H₅)₂. Al goes to a terminal F of the same Si atom. The Al–F bond is already made at the path's start, and its forming may have a barrier. It's on the prepared surface, which can rebuild to a lower form. Its own record lists a doubt.", "r²SCAN+rVV10": 0.15, "CCSD(T) on a cluster": 0.33, "HSE06-D3(BJ)": 0.18, "rev-vdW-DF2": 0.28, "RPBE": 1.49, "ωB97M-V": 0.18}, {"member": "fluorinated bixbyite In₂O₃(111), with 3.4 F per nm²", "note": "F* + Al(C₂H₅)₃ → C₂H₅* + AlF(C₂H₅)₂. Al goes to a bridging F of the same In atom. The Al–F bond is already made at the path's start, and its forming may have a barrier. In r²SCAN+rVV10 this path's own products lie 0.5 eV above the saddle. No path was converged up to one of its minima, so a higher saddle may lie there. In r²SCAN+rVV10 another proposed path, which wasn't followed, has a saddle 0.3 eV lower. Its own record lists a doubt. ", "r²SCAN+rVV10": -0.66, "HSE06-D3(BJ)": -0.7, "rev-vdW-DF2": -0.41, "RPBE": 1.03}, {"member": "fluorinated monoclinic HfO₂(-111), with 18.3 F per nm²", "note": "F* + Al(C₂H₅)₃ → C₂H₅* + AlF(C₂H₅)₂. Al goes to a terminal F of the same Hf atom. The Al–F bond is already made at the path's start, and its forming may have a barrier. In r²SCAN+rVV10 this path's own products lie 0.7 eV above the saddle. It's on the prepared surface, which can rebuild to a lower form. Its own record lists a doubt.", "r²SCAN+rVV10": -0.52, "HSE06-D3(BJ)": -0.6, "rev-vdW-DF2": -0.28, "RPBE": 1.07}, {"member": "fluorinated monoclinic ZrO₂(-111), with 18.0 F per nm²", "note": "F* + Al(C₂H₅)₃ → C₂H₅* + AlF(C₂H₅)₂. Al goes to a terminal F of the same Zr atom. The Al–F bond is already made at the path's start, and its forming may have a barrier. In r²SCAN+rVV10 this path's own products lie 0.6 eV above the saddle. It's on the prepared surface, which can rebuild to a lower form. Its own record lists a doubt. ", "r²SCAN+rVV10": -0.57, "HSE06-D3(BJ)": -0.67, "rev-vdW-DF2": -0.35, "RPBE": 1.0}, {"member": "fluorinated wurtzite ZnO(10-10), with 11.9 F per nm²", "note": "F* + Al(C₂H₅)₃ → C₂H₅* + AlF(C₂H₅)₂. Al goes to a bridging F of the same Zn atom. The Al–F bond is already made at the path's start, and its forming may have a barrier. In r²SCAN+rVV10 this path's own products lie 0.7 eV above the saddle. DFT also followed a path whose top lies 0.14 eV lower. No path was converged up to one of its minima, so a higher saddle may lie there. It's on the prepared surface, which can rebuild to a lower form. The gap all but closes on the way. Its own record lists a doubt.", "r²SCAN+rVV10": -1.28, "HSE06-D3(BJ)": -1.18, "rev-vdW-DF2": -1.09, "RPBE": 0.17}, {"member": "fluorinated α-Al₂O₃(0001), with 10.2 F per nm²", "note": "No reliable value was found."}, {"member": "fluorinated α-Al₂O₃(0001), with 15.3 F per nm²", "note": "F* + Al(C₂H₅)₃ → C₂H₅* + AlF(C₂H₅)₂. Al goes to a bridging F of the same Al atom. The path also pulls the metal atom from its site. In r²SCAN+rVV10 this path's own products lie 1.2 eV above the saddle. Its path ends far above the lowest product."}, {"member": "fluorinated β-Ga₂O₃(010), with 11.6 F per nm²", "note": "F* + Al(C₂H₅)₃ → C₂H₅* + AlF(C₂H₅)₂. Al goes to a bridging F that isn't bonded to that Ga atom. In r²SCAN+rVV10 this path's own products lie 1.3 eV above the saddle. It's on the prepared surface, which can rebuild to a lower form. Its path's highest saddle is another motion's."}, {"member": "α-AlF₃(01-12) at its fivefold site", "note": "F* + Al(C₂H₅)₃ → C₂H₅* + AlF(C₂H₅)₂. Al goes to a bridging F of the same Al atom. The path's last stretch only trades one F for another, and may not be needed. In r²SCAN+rVV10 this path's own products lie 2.4 eV above the saddle. No path was converged up to one of its minima, so a higher saddle may lie there. Its own record lists a doubt.", "r²SCAN+rVV10": -1.46, "HSE06-D3(BJ)": -1.2, "rev-vdW-DF2": -1.11, "RPBE": 0.61, "ωB97M-V": -1.42}, {"member": "α-AlF₃(01-12) at its sixfold site", "note": "F* + Al(C₂H₅)₃ → C₂H₅* + AlF(C₂H₅)₂. Al goes to a terminal F that isn't bonded to that Al atom. The path starts after a move of one of the surface's F, whose barrier is unknown. In r²SCAN+rVV10 this path's own products lie 1.6 eV above the saddle. No path was converged up to one of its minima, so a higher saddle may lie there. In r²SCAN+rVV10 another proposed path, which wasn't followed, has a saddle 0.9 eV lower. Its path ends far above the lowest product."}, {"member": "α-AlF₃(01-12) with one added AlF₃ unit", "note": "F* + Al(C₂H₅)₃ → C₂H₅* + AlF(C₂H₅)₂. Al goes to a terminal F of the same Al atom. The Al–F bond is already made at the path's start, and its forming may have a barrier. The barrier counts from a state in which one of the gas's ligands is also bonded to another metal atom than the reacting one, and so includes its release from there. In r²SCAN+rVV10 this path's own products lie 0.2 eV above the saddle. No path was converged up to one of its minima, so a higher saddle may lie there. Its own record lists a doubt.", "r²SCAN+rVV10": -0.49, "HSE06-D3(BJ)": -0.43, "rev-vdW-DF2": -0.29, "RPBE": 0.47, "ωB97M-V": -0.45}, {"member": "α-cristobalite SiO₂(101) with 4.9 F per nm²", "note": "F* + Al(C₂H₅)₃ → C₂H₅* + AlF(C₂H₅)₂. Al goes to a terminal F of the same Si atom. The Al–F bond is already made at the path's start, and its forming may have a barrier.", "r²SCAN+rVV10": 0.05, "HSE06-D3(BJ)": 0.12, "rev-vdW-DF2": 0.23, "RPBE": 1.57, "ωB97M-V": 0.07}, {"member": "β-ZrF₄(-111)", "note": "F* + Al(C₂H₅)₃ → C₂H₅* + AlF(C₂H₅)₂. Al goes to a terminal F of the same Zr atom. The Al–F bond is already made at the path's start, and its forming may have a barrier. In r²SCAN+rVV10 this path's own products lie 0.9 eV above the saddle. Its own record lists a doubt.", "r²SCAN+rVV10": -0.77, "HSE06-D3(BJ)": -0.66, "rev-vdW-DF2": -0.45, "RPBE": 0.75, "ωB97M-V": -0.73}, {"member": "β-ZrF₄(100)", "note": "F* + Al(C₂H₅)₃ → C₂H₅* + AlF(C₂H₅)₂. Al goes to a terminal F of the same Zr atom. The Al–F bond is already made at the path's start, and its forming may have a barrier. In r²SCAN+rVV10 this path's own products lie 1.5 eV above the saddle. Its own record lists a doubt.", "r²SCAN+rVV10": -1.48, "HSE06-D3(BJ)": -1.4, "rev-vdW-DF2": -1.12, "RPBE": 0.32, "ωB97M-V": -1.48}], "agreement": {"margin": 0.03, "all methods but RPBE and CCSD(T) on a cluster": {"on_each_member's_sign": {"agree": 16, "disagree": 2}, "on_each_pair's_order": {"agree": 130, "disagree": 8, "too_close_to_tell": 15}}, "all methods": {"on_each_member's_sign": {"agree": 3, "disagree": 14, "too_close_to_tell": 1}, "on_each_pair's_order": {"agree": 119, "disagree": 25, "too_close_to_tell": 9}}, "HSE06-D3(BJ) against r²SCAN+rVV10": {"on_each_member's_sign": {"agree": 18, "disagree": 0}, "on_each_pair's_order": {"agree": 136, "disagree": 5, "too_close_to_tell": 12}, "mean_difference": 0.0589, "mean_absolute_difference_as_percent_of_the_mean_size": 10.6, "mean_absolute_difference_in_changes_between_members_as_percent_of_their_mean_size": 15.8}, "rev-vdW-DF2 against r²SCAN+rVV10": {"on_each_member's_sign": {"agree": 16, "disagree": 2}, "on_each_pair's_order": {"agree": 135, "disagree": 5, "too_close_to_tell": 13}, "mean_difference": 0.291, "mean_absolute_difference_as_percent_of_the_mean_size": 33.5, "mean_absolute_difference_in_changes_between_members_as_percent_of_their_mean_size": 13.6}, "ωB97M-V against r²SCAN+rVV10": {"on_each_member's_sign": {"agree": 14, "disagree": 0}, "on_each_pair's_order": {"agree": 87, "disagree": 0, "too_close_to_tell": 4}, "mean_difference": 0.0336, "mean_absolute_difference_as_percent_of_the_mean_size": 4.2, "mean_absolute_difference_in_changes_between_members_as_percent_of_their_mean_size": 4.9}, "RPBE against r²SCAN+rVV10": {"on_each_member's_sign": {"agree": 3, "disagree": 14, "too_close_to_tell": 1}, "on_each_pair's_order": {"agree": 122, "disagree": 21, "too_close_to_tell": 10}, "mean_difference": 1.66, "mean_absolute_difference_as_percent_of_the_mean_size": 191.7, "mean_absolute_difference_in_changes_between_members_as_percent_of_their_mean_size": 46.6}}}, {"quantity": "the adsorption energy, in eV", "methods_and_checks": [{"for": ["GaF₃(01-12) at its fivefold site", "HfF₄(100)", "InF₃(01-12)", "LaF₃(0001)", "LiF(100)", "MgF₂(110)", "ScF₃(100) at its fivefold site", "amorphous AlOF", "amorphous Al₂O₃ with 7.2 F per nm²", "amorphous HfF₄", "amorphous HfO₂ with 6.7 F per nm²", "fluorinated bixbyite In₂O₃(111), with 3.4 F per nm²", "fluorinated monoclinic HfO₂(-111), with 18.3 F per nm²", "fluorinated monoclinic ZrO₂(-111), with 18.0 F per nm²", "fluorinated wurtzite ZnO(10-10), with 11.9 F per nm²", "fluorinated α-Al₂O₃(0001), with 10.2 F per nm²", "fluorinated α-Al₂O₃(0001), with 15.3 F per nm²", "fluorinated β-Ga₂O₃(010), with 11.6 F per nm²", "α-AlF₃(01-12) at its fivefold site", "α-AlF₃(01-12) at its sixfold site", "α-AlF₃(01-12) with one added AlF₃ unit", "α-cristobalite SiO₂(101) with 4.9 F per nm²", "β-ZrF₄(-111)", "β-ZrF₄(100)"], "about": "A model of a step in thermal atomic layer etching. Materials and reagents are varied systematically, so this pair needn't be a known or workable etch. A star marks what is bound to the surface. Each gas is the one written molecule, though some would condense or form dimers, as those of Al and Ga do strongly. Plane-wave PAW DFT on slabs in the DFT code, with no zero-point terms. A learned potential proposed the structures, r²SCAN+rVV10 converged them, and any other method is a single point on those. This sort missed our check against the temperatures at which chlorosilanes begin to exchange Cl for F on fluoride powders, which tests only an order. Over 14 cases, the path's highest point over the free reagent in r²SCAN+rVV10 put 16 of 22 like pairs (73%) in the measured order, where the mark was 75% and chance gives 50%. No other reagent or sort of surface was tested. Si(CH₃)₄, which doesn't react, lay above SiCl₄ on 5 of the 5 fluorides that have both values, where the mark was 5 of 6. No single step's measured barrier was found. RPBE has no dispersion term, so can put a state that dispersion binds, as it does a large adsorbed molecule, far too high. The methods' agreement is therefore also counted without it. A search with twice the effort and another seed led DFT to a highest saddle or a product over 0.1 eV lower in 8 of 28 repeated cases (by up to 1.19 eV), and to another sort of outcome in 3. On bare oxides alone, it found a lower one in 4 of 7. "}, {"for": ["amorphous SiO₂ with 4.1 F per nm²"], "about": "A model of a step in thermal atomic layer etching. Materials and reagents are varied systematically, so this pair needn't be a known or workable etch. A star marks what is bound to the surface. Each gas is the one written molecule, though some would condense or form dimers, as those of Al and Ga do strongly. Plane-wave PAW DFT on slabs in the DFT code, with no zero-point terms. A learned potential proposed the structures, r²SCAN+rVV10 converged them, and any other method is a single point on those. This sort missed our check against the temperatures at which chlorosilanes begin to exchange Cl for F on fluoride powders, which tests only an order. Over 14 cases, the path's highest point over the free reagent in r²SCAN+rVV10 put 16 of 22 like pairs (73%) in the measured order, where the mark was 75% and chance gives 50%. No other reagent or sort of surface was tested. Si(CH₃)₄, which doesn't react, lay above SiCl₄ on 5 of the 5 fluorides that have both values, where the mark was 5 of 6. No single step's measured barrier was found. RPBE has no dispersion term, so can put a state that dispersion binds, as it does a large adsorbed molecule, far too high. The methods' agreement is therefore also counted without it. A value “on a cluster” is a hybrid's on the slab, corrected to the named method on a cluster that is cut from it, and so isn't independent of that hybrid's. A search with twice the effort and another seed led DFT to a highest saddle or a product over 0.1 eV lower in 8 of 28 repeated cases (by up to 1.19 eV), and to another sort of outcome in 3. On bare oxides alone, it found a lower one in 4 of 7. "}], "members": [{"member": "GaF₃(01-12) at its fivefold site", "note": "F* + Al(C₂H₅)₃ → C₂H₅* + AlF(C₂H₅)₂. The gas is bound as an adduct, by its Al to the surface's F. A ligand has all but passed to the surface. Its own record lists a doubt.", "r²SCAN+rVV10": -2.83, "HSE06-D3(BJ)": -2.65, "rev-vdW-DF2": -2.51, "RPBE": -1.15, "ωB97M-V": -2.77}, {"member": "HfF₄(100)", "note": "F* + Al(C₂H₅)₃ → C₂H₅* + AlF(C₂H₅)₂. The gas is bound as an adduct, by its Al to the surface's F.", "r²SCAN+rVV10": -1.78, "HSE06-D3(BJ)": -1.64, "rev-vdW-DF2": -1.34, "RPBE": 0.21, "ωB97M-V": -1.75}, {"member": "InF₃(01-12)", "note": "F* + Al(C₂H₅)₃ → C₂H₅* + AlF(C₂H₅)₂. The gas is bound as an adduct, by its Al to the surface's F. Its own record lists a doubt.", "r²SCAN+rVV10": -2.32, "HSE06-D3(BJ)": -2.29, "rev-vdW-DF2": -2.16, "RPBE": -0.95, "ωB97M-V": -2.25}, {"member": "LaF₃(0001)", "note": "F* + Al(C₂H₅)₃ → C₂H₅* + AlF(C₂H₅)₂. The gas is bound as an adduct, by its Al to the surface's F.", "r²SCAN+rVV10": -1.7, "HSE06-D3(BJ)": -1.78, "rev-vdW-DF2": -1.35, "RPBE": 0.01, "ωB97M-V": -1.7}, {"member": "LiF(100)", "note": "F* + Al(C₂H₅)₃ → C₂H₅* + AlF(C₂H₅)₂. The gas is bound as an adduct, by its Al to the surface's F. Its own record lists a doubt.", "r²SCAN+rVV10": -1.24, "HSE06-D3(BJ)": -1.51, "rev-vdW-DF2": -0.98, "RPBE": 0.06, "ωB97M-V": -1.18}, {"member": "MgF₂(110)", "note": "F* + Al(C₂H₅)₃ → C₂H₅* + AlF(C₂H₅)₂. The gas is bound as an adduct, by its Al to the surface's F.", "r²SCAN+rVV10": -1.91, "HSE06-D3(BJ)": -1.85, "rev-vdW-DF2": -1.45, "RPBE": 0.13, "ωB97M-V": -1.83}, {"member": "ScF₃(100) at its fivefold site", "note": "F* + Al(C₂H₅)₃ → C₂H₅* + AlF(C₂H₅)₂. The gas is bound as an adduct, by its Al to the surface's F. Its own record lists a doubt.", "r²SCAN+rVV10": -2.19, "HSE06-D3(BJ)": -2.09, "rev-vdW-DF2": -1.73, "RPBE": -0.36, "ωB97M-V": -2.13}, {"member": "amorphous AlOF", "note": "No reliable value was found."}, {"member": "amorphous Al₂O₃ with 7.2 F per nm²", "note": "F* + Al(C₂H₅)₃ → C₂H₅* + AlF(C₂H₅)₂. The gas is bound as an adduct, by its Al to the surface's F. It's on the prepared surface, which can rebuild to a lower form. Its own record lists a doubt.", "r²SCAN+rVV10": -1.8, "HSE06-D3(BJ)": -1.88, "rev-vdW-DF2": -1.63, "RPBE": -0.54, "ωB97M-V": -1.78}, {"member": "amorphous HfF₄", "note": "F* + Al(C₂H₅)₃ → C₂H₅* + AlF(C₂H₅)₂. The gas is bound as an adduct, by its Al to the surface's F. Its own record lists a doubt.", "r²SCAN+rVV10": -1.55, "HSE06-D3(BJ)": -1.52, "rev-vdW-DF2": -1.24, "RPBE": 0.0, "ωB97M-V": -1.49}, {"member": "amorphous HfO₂ with 6.7 F per nm²", "note": "F* + Al(C₂H₅)₃ → C₂H₅* + AlF(C₂H₅)₂. The gas is bound as an adduct, by its Al to the surface's O. The whole face can rebuild to a lower form. Its starting surface lies 0.2 eV above its lowest form. Its own record lists a doubt.", "r²SCAN+rVV10": -1.97, "HSE06-D3(BJ)": -2.13, "rev-vdW-DF2": -1.57, "RPBE": 0.23, "ωB97M-V": -2.02}, {"member": "amorphous SiO₂ with 4.1 F per nm²", "note": "F* + Al(C₂H₅)₃ → C₂H₅* + AlF(C₂H₅)₂. The gas is bound as an adduct, by its Al to the surface's F. It's on the prepared surface, which can rebuild to a lower form. Its own record lists a doubt.", "r²SCAN+rVV10": -0.74, "CCSD(T) on a cluster": -0.75, "HSE06-D3(BJ)": -0.77, "rev-vdW-DF2": -0.58, "RPBE": 0.65, "ωB97M-V": -0.78}, {"member": "fluorinated bixbyite In₂O₃(111), with 3.4 F per nm²", "note": "F* + Al(C₂H₅)₃ → C₂H₅* + AlF(C₂H₅)₂. The gas is bound as an adduct, by its Al to the surface's O. Its own record lists a doubt.", "HSE06-D3(BJ)": -2.33, "rev-vdW-DF2": -1.79, "RPBE": -0.13}, {"member": "fluorinated monoclinic HfO₂(-111), with 18.3 F per nm²", "note": "F* + Al(C₂H₅)₃ → C₂H₅* + AlF(C₂H₅)₂. The gas is bound as an adduct, by its Al to the surface's F. It's on the prepared surface, which can rebuild to a lower form. Its own record lists a doubt. In the adsorbed complex, from which the barrier counts, F131 has swung 2.7 Å aside to bridge to Hf104, and a C₂H₅ already bridges to the reacting atom, with its Al–C bond 16% longer than in the gas. The barrier includes undoing both. No path straight on from that complex was calculated, so the exchange may be easier. ", "r²SCAN+rVV10": -1.17, "HSE06-D3(BJ)": -1.25, "rev-vdW-DF2": -0.79, "RPBE": 0.87}, {"member": "fluorinated monoclinic ZrO₂(-111), with 18.0 F per nm²", "note": "F* + Al(C₂H₅)₃ → C₂H₅* + AlF(C₂H₅)₂. The gas is bound as an adduct, by its Al to the surface's F. It's on the prepared surface, which can rebuild to a lower form. Its own record lists a doubt. In the adsorbed complex, from which the barrier counts, F131 has swung 2.7 Å aside to bridge to Zr103, and a C₂H₅ already bridges to the reacting atom, with its Al–C bond 17% longer than in the gas. The barrier includes undoing both. No path straight on from that complex was calculated, so the exchange may be easier. ", "r²SCAN+rVV10": -1.2, "HSE06-D3(BJ)": -1.28, "rev-vdW-DF2": -0.86, "RPBE": 0.79}, {"member": "fluorinated wurtzite ZnO(10-10), with 11.9 F per nm²", "note": "F* + Al(C₂H₅)₃ → C₂H₅* + AlF(C₂H₅)₂. The gas is bound as an adduct, by its Al to the surface's F. It's on the prepared surface, which can rebuild to a lower form. The gap all but closes on the way. Its own record lists a doubt.", "r²SCAN+rVV10": -1.88, "HSE06-D3(BJ)": -1.78, "rev-vdW-DF2": -1.63, "RPBE": -0.45}, {"member": "fluorinated α-Al₂O₃(0001), with 10.2 F per nm²", "note": "No reliable value was found."}, {"member": "fluorinated α-Al₂O₃(0001), with 15.3 F per nm²", "note": "F* + Al(C₂H₅)₃ → C₂H₅* + AlF(C₂H₅)₂. Its own record lists a doubt.", "r²SCAN+rVV10": -0.56, "HSE06-D3(BJ)": -0.69, "rev-vdW-DF2": -0.49, "RPBE": 0.38, "ωB97M-V": -0.62}, {"member": "fluorinated β-Ga₂O₃(010), with 11.6 F per nm²", "note": "F* + Al(C₂H₅)₃ → C₂H₅* + AlF(C₂H₅)₂. The gas is bound as an adduct, by its Al to the surface's F. A ligand has all but passed to the surface. It's on the prepared surface, which can rebuild to a lower form. Its own record lists a doubt.", "r²SCAN+rVV10": -2.78, "HSE06-D3(BJ)": -2.78, "rev-vdW-DF2": -2.43, "RPBE": -1.12, "ωB97M-V": -2.72}, {"member": "α-AlF₃(01-12) at its fivefold site", "note": "F* + Al(C₂H₅)₃ → C₂H₅* + AlF(C₂H₅)₂. The gas is bound as an adduct, by its Al to the surface's F. Its own record lists a doubt.", "r²SCAN+rVV10": -2.32, "HSE06-D3(BJ)": -2.14, "rev-vdW-DF2": -1.91, "RPBE": -0.35, "ωB97M-V": -2.23}, {"member": "α-AlF₃(01-12) at its sixfold site", "note": "F* + Al(C₂H₅)₃ → C₂H₅* + AlF(C₂H₅)₂. The gas is bound as an adduct, by its Al to the surface's F. Its own record lists a doubt.", "r²SCAN+rVV10": -2.03, "HSE06-D3(BJ)": -1.85, "rev-vdW-DF2": -1.6, "RPBE": -0.06, "ωB97M-V": -1.92}, {"member": "α-AlF₃(01-12) with one added AlF₃ unit", "note": "F* + Al(C₂H₅)₃ → C₂H₅* + AlF(C₂H₅)₂. The gas is bound as an adduct, by its Al to the surface's F. Its own record lists a doubt.", "r²SCAN+rVV10": -2.26, "HSE06-D3(BJ)": -2.09, "rev-vdW-DF2": -1.84, "RPBE": -0.23, "ωB97M-V": -2.17}, {"member": "α-cristobalite SiO₂(101) with 4.9 F per nm²", "note": "F* + Al(C₂H₅)₃ → C₂H₅* + AlF(C₂H₅)₂. The gas is bound as an adduct, by its Al to the surface's F.", "r²SCAN+rVV10": -0.68, "HSE06-D3(BJ)": -0.69, "rev-vdW-DF2": -0.54, "RPBE": 0.37, "ωB97M-V": -0.7}, {"member": "β-ZrF₄(-111)", "note": "F* + Al(C₂H₅)₃ → C₂H₅* + AlF(C₂H₅)₂. The gas is bound as an adduct, by its Al to the surface's F. Its own record lists a doubt.", "r²SCAN+rVV10": -1.1, "HSE06-D3(BJ)": -1.0, "rev-vdW-DF2": -0.77, "RPBE": 0.29, "ωB97M-V": -1.01}, {"member": "β-ZrF₄(100)", "note": "F* + Al(C₂H₅)₃ → C₂H₅* + AlF(C₂H₅)₂. The gas is bound as an adduct, by its Al to the surface's F. Its own record lists a doubt.", "r²SCAN+rVV10": -1.71, "HSE06-D3(BJ)": -1.59, "rev-vdW-DF2": -1.29, "RPBE": 0.24, "ωB97M-V": -1.64}]}, {"quantity": "the reaction energy, in eV", "methods_and_checks": [{"for": ["GaF₃(01-12) at its fivefold site", "HfF₄(100)", "InF₃(01-12)", "LaF₃(0001)", "LiF(100)", "MgF₂(110)", "ScF₃(100) at its fivefold site", "amorphous AlOF", "amorphous Al₂O₃ with 7.2 F per nm²", "amorphous HfF₄", "amorphous HfO₂ with 6.7 F per nm²", "fluorinated bixbyite In₂O₃(111), with 3.4 F per nm²", "fluorinated monoclinic HfO₂(-111), with 18.3 F per nm²", "fluorinated monoclinic ZrO₂(-111), with 18.0 F per nm²", "fluorinated wurtzite ZnO(10-10), with 11.9 F per nm²", "fluorinated α-Al₂O₃(0001), with 10.2 F per nm²", "fluorinated α-Al₂O₃(0001), with 15.3 F per nm²", "fluorinated β-Ga₂O₃(010), with 11.6 F per nm²", "α-AlF₃(01-12) at its fivefold site", "α-AlF₃(01-12) at its sixfold site", "α-AlF₃(01-12) with one added AlF₃ unit", "α-cristobalite SiO₂(101) with 4.9 F per nm²", "β-ZrF₄(-111)", "β-ZrF₄(100)"], "about": "A model of a step in thermal atomic layer etching. Materials and reagents are varied systematically, so this pair needn't be a known or workable etch. A star marks what is bound to the surface. Each gas is the one written molecule, though some would condense or form dimers, as those of Al and Ga do strongly. Plane-wave PAW DFT on slabs in the DFT code, with no zero-point terms. A learned potential proposed the structures, r²SCAN+rVV10 converged them, and any other method is a single point on those. This sort missed our check against the temperatures at which chlorosilanes begin to exchange Cl for F on fluoride powders, which tests only an order. Over 14 cases, the path's highest point over the free reagent in r²SCAN+rVV10 put 16 of 22 like pairs (73%) in the measured order, where the mark was 75% and chance gives 50%. No other reagent or sort of surface was tested. Si(CH₃)₄, which doesn't react, lay above SiCl₄ on 5 of the 5 fluorides that have both values, where the mark was 5 of 6. No single step's measured barrier was found. RPBE has no dispersion term, so can put a state that dispersion binds, as it does a large adsorbed molecule, far too high. The methods' agreement is therefore also counted without it. A search with twice the effort and another seed led DFT to a highest saddle or a product over 0.1 eV lower in 8 of 28 repeated cases (by up to 1.19 eV), and to another sort of outcome in 3. On bare oxides alone, it found a lower one in 4 of 7. "}, {"for": ["amorphous SiO₂ with 4.1 F per nm²"], "about": "A model of a step in thermal atomic layer etching. Materials and reagents are varied systematically, so this pair needn't be a known or workable etch. A star marks what is bound to the surface. Each gas is the one written molecule, though some would condense or form dimers, as those of Al and Ga do strongly. Plane-wave PAW DFT on slabs in the DFT code, with no zero-point terms. A learned potential proposed the structures, r²SCAN+rVV10 converged them, and any other method is a single point on those. This sort missed our check against the temperatures at which chlorosilanes begin to exchange Cl for F on fluoride powders, which tests only an order. Over 14 cases, the path's highest point over the free reagent in r²SCAN+rVV10 put 16 of 22 like pairs (73%) in the measured order, where the mark was 75% and chance gives 50%. No other reagent or sort of surface was tested. Si(CH₃)₄, which doesn't react, lay above SiCl₄ on 5 of the 5 fluorides that have both values, where the mark was 5 of 6. No single step's measured barrier was found. RPBE has no dispersion term, so can put a state that dispersion binds, as it does a large adsorbed molecule, far too high. The methods' agreement is therefore also counted without it. A value “on a cluster” is a hybrid's on the slab, corrected to the named method on a cluster that is cut from it, and so isn't independent of that hybrid's. A search with twice the effort and another seed led DFT to a highest saddle or a product over 0.1 eV lower in 8 of 28 repeated cases (by up to 1.19 eV), and to another sort of outcome in 3. On bare oxides alone, it found a lower one in 4 of 7. "}], "members": [{"member": "GaF₃(01-12) at its fivefold site", "note": "F* + Al(C₂H₅)₃ → C₂H₅* + AlF(C₂H₅)₂. The surface after is in the lowest form that was found with the ligand on that atom, and not the path's own. Its own record lists a doubt.", "r²SCAN+rVV10": -0.85, "rev-vdW-DF2": -0.9, "RPBE": -0.41, "HSE06-D3(BJ)": -0.75, "ωB97M-V": -0.83}, {"member": "HfF₄(100)", "note": "F* + Al(C₂H₅)₃ → C₂H₅* + AlF(C₂H₅)₂. The surface after is in the lowest form that was found with the ligand on that atom, and not the path's own. r²SCAN+rVV10 chose that product, and in RPBE the path's own is lower.", "r²SCAN+rVV10": -0.08, "rev-vdW-DF2": 0.03, "RPBE": 0.46, "HSE06-D3(BJ)": -0.04, "ωB97M-V": -0.06}, {"member": "InF₃(01-12)", "note": "F* + Al(C₂H₅)₃ → C₂H₅* + AlF(C₂H₅)₂. The surface after is in the lowest form that was found with the ligand on that atom, and not the path's own. r²SCAN+rVV10 chose that product, and in RPBE the path's own is lower. Its own record lists a doubt.", "r²SCAN+rVV10": -0.73, "rev-vdW-DF2": -0.9, "RPBE": -0.55, "HSE06-D3(BJ)": -0.74, "ωB97M-V": -0.71}, {"member": "LaF₃(0001)", "note": "F* + Al(C₂H₅)₃ → C₂H₅* + AlF(C₂H₅)₂. The surface after is in the lowest form that was found with the ligand on that atom, and not the path's own.", "r²SCAN+rVV10": 0.74, "rev-vdW-DF2": 0.76, "RPBE": 1.1, "HSE06-D3(BJ)": 0.72, "ωB97M-V": 0.77}, {"member": "LiF(100)", "note": "F* + Al(C₂H₅)₃ → C₂H₅* + AlF(C₂H₅)₂. Its own record lists a doubt.", "r²SCAN+rVV10": 1.6, "HSE06-D3(BJ)": 1.5, "rev-vdW-DF2": 1.61, "RPBE": 1.76, "ωB97M-V": 1.58}, {"member": "MgF₂(110)", "note": "F* + Al(C₂H₅)₃ → C₂H₅* + AlF(C₂H₅)₂. The surface after is in the lowest form that was found with the ligand on that atom, and not the path's own.", "r²SCAN+rVV10": 1.37, "rev-vdW-DF2": 1.39, "RPBE": 1.68, "HSE06-D3(BJ)": 1.35, "ωB97M-V": 1.37}, {"member": "ScF₃(100) at its fivefold site", "note": "F* + Al(C₂H₅)₃ → C₂H₅* + AlF(C₂H₅)₂. The surface after is in the lowest form that was found with the ligand on that atom, and not the path's own. Its own record lists a doubt.", "r²SCAN+rVV10": 0.39, "rev-vdW-DF2": 0.6, "RPBE": 1.35, "HSE06-D3(BJ)": 0.72, "ωB97M-V": 0.47}, {"member": "amorphous AlOF", "note": "F* + Al(C₂H₅)₃ → C₂H₅* + AlF(C₂H₅)₂. The surfaces before and after are each in the lowest form that was found with the ligand on that atom, and not the path's own. Any moves count from a rebuilt surface, 0.21 eV below the prepared one in r²SCAN+rVV10, in which the Al atom has 4 F and 2 O as neighbours. An O and an F have also traded sites about 5 Å from that atom, which gives 0.05 eV of that gain. Its own record lists a doubt.", "r²SCAN+rVV10": -0.07, "rev-vdW-DF2": -0.13, "RPBE": 0.12, "HSE06-D3(BJ)": -0.14, "ωB97M-V": -0.14}, {"member": "amorphous Al₂O₃ with 7.2 F per nm²", "note": "F* + Al(C₂H₅)₃ → C₂H₅* + AlF(C₂H₅)₂. It's on the prepared surface, which can rebuild to a lower form. The surface after is in the lowest form that was found with the ligand on that atom, and not the path's own. In that form the metal atom has moved by 2.9 Å, and the value includes that. Its own record lists a doubt.", "r²SCAN+rVV10": -0.4, "rev-vdW-DF2": -0.61, "RPBE": -0.65, "HSE06-D3(BJ)": -0.42, "ωB97M-V": -0.55}, {"member": "amorphous HfF₄", "note": "F* + Al(C₂H₅)₃ → C₂H₅* + AlF(C₂H₅)₂. The surface after is in the lowest form that was found with the ligand on that atom, and not the path's own. r²SCAN+rVV10 chose that product, and in RPBE the path's own is lower. Its own record lists a doubt.", "r²SCAN+rVV10": -0.02, "rev-vdW-DF2": 0.07, "RPBE": 0.47, "HSE06-D3(BJ)": 0.03, "ωB97M-V": 0.02}, {"member": "amorphous HfO₂ with 6.7 F per nm²", "note": "F* + Al(C₂H₅)₃ → C₂H₅* + AlF(C₂H₅)₂. The whole face can rebuild to a lower form. The surfaces before and after are each in the lowest form that was found with the ligand on that atom, and not the path's own. Any moves count from a rebuilt surface, 0.21 eV below the prepared one in r²SCAN+rVV10, in which the Hf atom has 5 F and 1 O as neighbours. An O and an F beside that atom have traded sites. Its own record lists a doubt.", "r²SCAN+rVV10": 0.15, "rev-vdW-DF2": 0.17, "RPBE": 0.28, "HSE06-D3(BJ)": 0.13, "ωB97M-V": 0.14}, {"member": "amorphous SiO₂ with 4.1 F per nm²", "note": "F* + Al(C₂H₅)₃ → C₂H₅* + AlF(C₂H₅)₂. It's on the prepared surface, which can rebuild to a lower form. Its own record lists a doubt.", "r²SCAN+rVV10": -0.78, "CCSD(T) on a cluster": -0.78, "HSE06-D3(BJ)": -0.82, "rev-vdW-DF2": -0.85, "RPBE": -0.75, "ωB97M-V": -0.82}, {"member": "fluorinated bixbyite In₂O₃(111), with 3.4 F per nm²", "note": "F* + Al(C₂H₅)₃ → C₂H₅* + AlF(C₂H₅)₂. Its own record lists a doubt.", "r²SCAN+rVV10": -0.19, "HSE06-D3(BJ)": -0.3, "rev-vdW-DF2": -0.27, "RPBE": 0.1}, {"member": "fluorinated monoclinic HfO₂(-111), with 18.3 F per nm²", "note": "F* + Al(C₂H₅)₃ → C₂H₅* + AlF(C₂H₅)₂. It's on the prepared surface, which can rebuild to a lower form. Its own record lists a doubt.", "r²SCAN+rVV10": 0.15, "HSE06-D3(BJ)": 0.06, "rev-vdW-DF2": 0.16, "RPBE": 0.4}, {"member": "fluorinated monoclinic ZrO₂(-111), with 18.0 F per nm²", "note": "F* + Al(C₂H₅)₃ → C₂H₅* + AlF(C₂H₅)₂. It's on the prepared surface, which can rebuild to a lower form. Its own record lists a doubt.", "r²SCAN+rVV10": 0.07, "HSE06-D3(BJ)": 0.01, "rev-vdW-DF2": 0.09, "RPBE": 0.38}, {"member": "fluorinated wurtzite ZnO(10-10), with 11.9 F per nm²", "note": "F* + Al(C₂H₅)₃ → C₂H₅* + AlF(C₂H₅)₂. It's on the prepared surface, which can rebuild to a lower form. The gap all but closes on the way. The surface after is in the lowest form that was found with the ligand on that atom, and not the path's own. In that form the metal atom has moved by 4.5 Å, and the value includes that. In that form, 1 of the surface's own O has changed site. That state's energy includes this, on which the methods can differ much. Its own record lists a doubt.", "r²SCAN+rVV10": -0.93, "rev-vdW-DF2": -1.02, "RPBE": -0.99, "HSE06-D3(BJ)": -0.82}, {"member": "fluorinated α-Al₂O₃(0001), with 10.2 F per nm²", "note": "F* + Al(C₂H₅)₃ → C₂H₅* + AlF(C₂H₅)₂. It's on the prepared surface, which can rebuild to a lower form. Its own record lists a doubt.", "r²SCAN+rVV10": -0.5, "HSE06-D3(BJ)": -0.56, "rev-vdW-DF2": -0.54, "RPBE": -0.34, "ωB97M-V": -0.55}, {"member": "fluorinated α-Al₂O₃(0001), with 15.3 F per nm²", "note": "F* + Al(C₂H₅)₃ → C₂H₅* + AlF(C₂H₅)₂. The surface after is in the lowest form that was found with the ligand on that atom, and not the path's own. Its own record lists a doubt.", "r²SCAN+rVV10": 1.01, "rev-vdW-DF2": 0.93, "RPBE": 1.25, "HSE06-D3(BJ)": 0.91, "ωB97M-V": 0.95}, {"member": "fluorinated β-Ga₂O₃(010), with 11.6 F per nm²", "note": "F* + Al(C₂H₅)₃ → C₂H₅* + AlF(C₂H₅)₂. It's on the prepared surface, which can rebuild to a lower form. Its own record lists a doubt.", "r²SCAN+rVV10": -1.22, "HSE06-D3(BJ)": -1.44, "rev-vdW-DF2": -1.44, "RPBE": -1.51, "ωB97M-V": -1.2}, {"member": "α-AlF₃(01-12) at its fivefold site", "note": "F* + Al(C₂H₅)₃ → C₂H₅* + AlF(C₂H₅)₂. The surface after is in the lowest form that was found with the ligand on that atom, and not the path's own. Its own record lists a doubt.", "r²SCAN+rVV10": 0.36, "rev-vdW-DF2": 0.34, "RPBE": 0.73, "HSE06-D3(BJ)": 0.41, "ωB97M-V": 0.36}, {"member": "α-AlF₃(01-12) at its sixfold site", "note": "F* + Al(C₂H₅)₃ → C₂H₅* + AlF(C₂H₅)₂. The surface after is in the lowest form that was found with the ligand on that atom, and not the path's own. Its own record lists a doubt.", "r²SCAN+rVV10": -0.19, "rev-vdW-DF2": -0.2, "RPBE": 0.13, "HSE06-D3(BJ)": -0.16, "ωB97M-V": -0.22}, {"member": "α-AlF₃(01-12) with one added AlF₃ unit", "note": "F* + Al(C₂H₅)₃ → C₂H₅* + AlF(C₂H₅)₂. Its own record lists a doubt.", "r²SCAN+rVV10": -0.31, "HSE06-D3(BJ)": -0.34, "rev-vdW-DF2": -0.38, "RPBE": -0.36, "ωB97M-V": -0.35}, {"member": "α-cristobalite SiO₂(101) with 4.9 F per nm²", "note": "F* + Al(C₂H₅)₃ → C₂H₅* + AlF(C₂H₅)₂.", "r²SCAN+rVV10": -0.84, "HSE06-D3(BJ)": -0.88, "rev-vdW-DF2": -0.91, "RPBE": -0.77, "ωB97M-V": -0.87}, {"member": "β-ZrF₄(-111)", "note": "F* + Al(C₂H₅)₃ → C₂H₅* + AlF(C₂H₅)₂. Its own record lists a doubt.", "r²SCAN+rVV10": 0.1, "HSE06-D3(BJ)": 0.14, "rev-vdW-DF2": 0.17, "RPBE": 0.43, "ωB97M-V": 0.15}, {"member": "β-ZrF₄(100)", "note": "F* + Al(C₂H₅)₃ → C₂H₅* + AlF(C₂H₅)₂. The surface after is in the lowest form that was found with the ligand on that atom, and not the path's own. Its own record lists a doubt.", "r²SCAN+rVV10": -0.14, "rev-vdW-DF2": -0.03, "RPBE": 0.38, "HSE06-D3(BJ)": -0.12, "ωB97M-V": -0.1}], "agreement": {"margin": 0.03, "all methods but RPBE and CCSD(T) on a cluster": {"on_each_member's_sign": {"agree": 21, "disagree": 0, "too_close_to_tell": 4}, "on_each_pair's_order": {"agree": 280, "disagree": 6, "too_close_to_tell": 14}}, "all methods": {"on_each_member's_sign": {"agree": 18, "disagree": 5, "too_close_to_tell": 2}, "on_each_pair's_order": {"agree": 262, "disagree": 22, "too_close_to_tell": 16}}, "rev-vdW-DF2 against r²SCAN+rVV10": {"on_each_member's_sign": {"agree": 22, "disagree": 0, "too_close_to_tell": 3}, "on_each_pair's_order": {"agree": 286, "disagree": 3, "too_close_to_tell": 11}, "mean_difference": -0.022, "mean_absolute_difference_as_percent_of_the_mean_size": 14.6, "mean_absolute_difference_in_changes_between_members_as_percent_of_their_mean_size": 14.1}, "HSE06-D3(BJ) against r²SCAN+rVV10": {"on_each_member's_sign": {"agree": 23, "disagree": 0, "too_close_to_tell": 2}, "on_each_pair's_order": {"agree": 283, "disagree": 3, "too_close_to_tell": 14}, "mean_difference": -0.0096, "mean_absolute_difference_as_percent_of_the_mean_size": 13.5, "mean_absolute_difference_in_changes_between_members_as_percent_of_their_mean_size": 13.2}, "ωB97M-V against r²SCAN+rVV10": {"on_each_member's_sign": {"agree": 20, "disagree": 0, "too_close_to_tell": 1}, "on_each_pair's_order": {"agree": 203, "disagree": 1, "too_close_to_tell": 6}, "mean_difference": -0.00857, "mean_absolute_difference_as_percent_of_the_mean_size": 6.9, "mean_absolute_difference_in_changes_between_members_as_percent_of_their_mean_size": 6.7}, "RPBE against r²SCAN+rVV10": {"on_each_member's_sign": {"agree": 19, "disagree": 5, "too_close_to_tell": 1}, "on_each_pair's_order": {"agree": 266, "disagree": 18, "too_close_to_tell": 16}, "mean_difference": 0.24, "mean_absolute_difference_as_percent_of_the_mean_size": 55.3, "mean_absolute_difference_in_changes_between_members_as_percent_of_their_mean_size": 36.5}}}]}